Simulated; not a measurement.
{"formula": "Rb3HgMn2Cl9", "space_group": "P-3m1", "property": "effective masses", "method": {"name": "r²SCAN+U+rVV10 without spin–orbit coupling or phonons, as the bare bands' conductivity masses, averaged over each edge's carriers at 300 K", "program": "The DFT code and BoltzTraP2 26.3.1"}, "notes": ["A carrier's mass is the harmonic mean over directions.", "The distance to the next band is the least at one k-point, among the states within 0.1 eV of the edge.", "Spin–orbit coupling on its heavy atoms can change the masses markedly.", "The moments are held in their order, which a real crystal may have lost at 300 K. Another order, even of nearly the same energy, can halve or double a heavy mass.", "These masses can depend strongly on the U, and with the same U two codes differed by a quarter in one of our tests. Real carriers in such a crystal may hop as small polarons, which are left out.", "The remaining notes are on the crystal's structure and ground state.", "In our tests on five chlorides and bromides, the gap in r²SCAN with a U was up to 1.5 eV too narrow.", "r²SCAN+U+rVV10 can choose the wrong magnetic order, or give one to a crystal that really has none."], "caution": "Some of these results are doubtful; see the notes after them.", "values": {"electron_mass_mₑ": 0.39, "electron_masses_by_direction_mₑ": {"in the ab plane": 0.35, "along c": 0.49}, "electron_density_of_states_mass_mₑ": 0.38, "effective_density_of_conduction_states_at_300_K_per_cm3": 5.9e+18, "conduction_bottom_at": "Γ", "distance_to_the_next_conduction_band_of_its_spin_eV": 2.41, "hole_mass_mₑ": 3.3, "hole_masses_by_direction_mₑ": {"in the ab plane": 3.0, "along c": 4.5}, "hole_density_of_states_mass_mₑ": 9.7, "effective_density_of_valence_states_at_300_K_per_cm3": 7.5e+20, "valence_top_at": "K", "distance_to_the_next_valence_band_of_its_spin_eV": 0.0}, "structure": {"cell": {"a": 7.213, "c": 8.847}, "sites": [["Rb", "1a", 0, 0, 0], ["Rb", "2d", "1/3", "2/3", 0.3351], ["Hg", "1b", 0, 0, 0.5], ["Mn", "2d", "1/3", "2/3", 0.8402], ["Cl", "3e", 0.5, 0, 0], ["Cl", "6i", 0.1711, 0.8289, 0.6738]], "relaxed_in": "r²SCAN+U+rVV10 (U = 1.7 eV on Mn)", "starting_structure": "a calculated one from the Alexandria database"}, "ground_state": {"method": "r²SCAN+U+rVV10", "program": "dft", "energy_above_hull_meV_per_atom": 16, "magnetic_order": "antiferromagnetic"}, "notes_on_the_results": {"on_the_method": {"known_error": "We have no test on magnets or on bands as narrow as its holes', whose masses depend strongly on the functional and the U, and whose real carriers often hop as small polarons."}}, "run_times": {"this_property": ["r²SCAN+U+rVV10 single point with band energies, 6 runs (15 atoms, 5×5×5 k-mesh, spin-polarised): from 12 s (bands at 29 k-points) to 2.3 min (bands at 320 k-points) on 16 vCPUs, summing to 6.5 min.", "BoltzTraP2, band interpolation and Boltzmann transport (15 atoms, 6 bands, 411 irreducible k-points): 7 s on 4 vCPUs (Intel Xeon).", "Together these used 1.7 vCPU-hours."]}}